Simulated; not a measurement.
{"material": "amorphous Si₂₉Bi₂₀Ti₂₀Te₃₁ oxide", "family": "optical oxide films and glasses", "design": {"base": "Bi", "second": "Te", "second_percent": 31, "third": "Si", "third_percent": 29, "fourth": "Ti", "fourth_percent": 20}, "nominal_atomic_percent": {"Bi": 6.9, "O": 65.52, "Si": 10.0, "Te": 10.69, "Ti": 6.9}, "method": "One cell of this glass, which learned potentials quenched from the melt and DFT then relaxed. One cell's values scatter about the glass's. Springs kept the hot anions from pairing. So fast a quench leaves more disorder than a real glass has, and the composition may really crystallise or unmix. VASP then calculated the cells in r²SCAN+rVV10 at one k-point, without spin. A cell counts as relaxed if no force is over 0.15 eV/Å. A learned potential proposes how the ions follow a strain or a field, and directions in which it slides are pinned. That can leave one cell's modulus a fifth too high. The moduli are Voigt's averages, an upper bound. Neighbours are counted within 1.32 times the cation's usual distance to its three nearest anions, and their means are over the cations. The mean bond length averages each kind of bond's median. The formation energy is from the elements' crystals and molecules, whose runs had their own cutoff and k-meshes, with no correction. The electrons' responses are plain r²SCAN's. The spectrum is of independent electrons on a finer mesh, with the empty bands raised by HSE06's shift. Tauc's line is fitted where α is 30,000 to 200,000 per cm, and no gap is given where it ends well below the cells' lowest transitions. The index is at 633 nm, from ε∞ in a finite field, with that spectrum's dispersion.", "check_against_measurements": {"summary": "Against measurements on dense films and bulk glasses of oxides and oxynitrides, this method's mean error, and its root-mean-square error in a change, were: density 1% low and 5% (45 cases); Young's modulus 18% low and 21% (29 cases); index 1% high and 3% (34 cases); dielectric constant κ 3% low and 37% (76 cases); Tauc gap 13% low and 23% (31 cases, and 1 with no value). Over amorphous materials of all sorts, they were 1% high and 2% for 50 bond lengths, and 1% high and 13% for 53 coordination numbers. No formation energy or thermal conductivity was compared.", "properties": {"density": {"bar": "met", "least_change_taken_as_resolved": "12%"}, "Young's modulus": {"bar": "missed, with an error in a change of 21% (23% among films), against a bar of 11% and 64% for predicting no change", "least_change_taken_as_resolved": "26%"}, "refractive index": {"bar": "missed, with an error in a change of 4.1% among films, against a bar of 3.5% and 19% for predicting no change", "least_change_taken_as_resolved": "7%"}, "dielectric constant κ": {"bar": "missed, with an error in a change of 37% (45% among films), against a bar of 15% and 90% for predicting no change", "least_change_taken_as_resolved": "57%"}, "Tauc gap": {"bar": "missed, with an error in a change of 23%, against a bar of 9% and 39% for predicting no change", "least_change_taken_as_resolved": "26%"}, "mean bond length": {"bar": "missed, with an error in a change of 2.7% among films, against a bar of 2% and 22% for predicting no change", "least_change_taken_as_resolved": "4%"}, "mean coordination number": {"bar": "missed, with an error in a change of 13% (15% among films), against a bar of 10% and 69% for predicting no change", "least_change_taken_as_resolved": "17%"}}}, "atoms_in_the_cell": {"Bi": 6, "O": 65, "Si": 10, "Te": 11, "Ti": 7}, "density_g_per_cm3": 4.949, "youngs_modulus_gpa": 58.799, "mean_coordination": 4.441, "mean_bond_length_angstrom": 1.934, "formation_energy_ev_per_atom": -2.173, "bulk_modulus_gpa": 43.764, "shear_modulus_gpa": 23.039, "failures": [], "structure_from_the_learned_potential": {"cubic_cell_side_angstrom": 11.318, "positions_angstrom": {"Bi": [[6.472, 8.424, 7.789], [3.527, 6.032, 5.048], [3.448, 8.169, 10.499], [11.011, 0.95, 1.591], [1.216, 9.102, 3.499], [9.633, 3.206, 9.514]], "O": [[8.101, 7.085, 8.153], [6.03, 4.274, 8.382], [5.467, 3.927, 0.059], [9.141, 1.038, 0.539], [2.689, 2.041, 3.298], [10.336, 9.989, 2.21], [3.209, 10.26, 9.845], [9.632, 4.945, 3.444], [7.341, 1.609, 2.562], [3.151, 3.429, 1.255], [10.045, 1.512, 3.519], [1.952, 7.125, 3.83], [5.157, 3.103, 2.837], [8.455, 4.215, 1.274], [2.131, 3.203, 6.948], [9.505, 7.48, 1.072], [6.963, 10.606, 1.147], [5.851, 1.223, 4.588], [5.499, 10.576, 6.274], [8.227, 2.391, 8.039], [9.856, 11.064, 9.245], [1.671, 8.219, 1.58], [7.379, 0.254, 10.004], [0.825, 1.222, 5.346], [6.327, 5.691, 1.934], [0.494, 3.703, 4.554], [0.791, 10.404, 8.18], [3.111, 10.387, 3.675], [1.734, 5.951, 6.652], [2.559, 8.227, 8.261], [0.857, 4.09, 9.604], [4.37, 10.025, 1.23], [10.411, 7.71, 3.686], [7.665, 3.523, 10.295], [9.635, 5.005, 8.467], [10.553, 5.404, 11.147], [2.634, 1.351, 8.988], [0.635, 6.729, 9.276], [6.33, 8.274, 1.678], [0.717, 0.419, 10.531], [11.021, 3.076, 1.255], [4.035, 8.428, 5.857], [8.412, 9.154, 10.456], [7.26, 3.479, 4.468], [0.051, 1.701, 8.314], [1.842, 5.861, 0.106], [4.05, 6.988, 1.242], [0.487, 5.567, 2.388], [7.854, 9.945, 7.981], [5.08, 7.266, 3.698], [5.745, 5.435, 5.826], [4.676, 6.484, 9.399], [7.558, 6.409, 10.8], [3.482, 3.763, 9.773], [10.438, 6.971, 6.908], [8.563, 5.312, 6.088], [1.22, 8.777, 6.174], [3.236, 5.164, 2.954], [2.228, 0.21, 1.225], [4.164, 1.557, 11.119], [6.852, 8.298, 5.646], [5.533, 8.928, 10.552], [3.594, 1.018, 5.89], [5.752, 1.833, 7.145], [3.537, 3.68, 4.74]], "Si": [[0.682, 5.525, 10.346], [5.408, 6.991, 2.116], [8.379, 10.456, 9.405], [5.208, 0.839, 6.027], [3.54, 3.504, 2.934], [0.054, 0.228, 9.057], [6.39, 2.392, 3.6], [9.167, 6.099, 7.395], [4.063, 3.177, 11.284], [5.823, 9.497, 0.72]], "Te": [[10.606, 2.284, 5.096], [9.13, 7.349, 10.443], [11.193, 5.718, 4.208], [5.381, 9.151, 4.771], [3.723, 0.27, 2.364], [4.276, 4.974, 8.421], [9.155, 8.62, 2.576], [2.399, 9.817, 7.245], [7.284, 1.126, 0.641], [7.215, 5.39, 4.714], [6.536, 2.406, 8.861]], "Ti": [[1.64, 2.749, 8.564], [2.694, 0.415, 10.589], [0.905, 7.199, 7.449], [10.229, 4.576, 1.55], [2.223, 6.505, 1.826], [7.043, 4.832, 0.378], [2.464, 2.294, 5.312]]}}, "structure_relaxed_by_dft": {"cubic_cell_side_angstrom": 11.311, "positions_angstrom": {"Bi": [[6.457, 8.406, 7.806], [3.532, 6.05, 5.038], [3.468, 8.143, 10.487], [11.02, 0.942, 1.564], [1.213, 9.106, 3.512], [9.641, 3.166, 9.537]], "O": [[8.118, 7.078, 8.177], [6.022, 4.257, 8.395], [5.434, 3.95, 0.02], [9.118, 1.036, 0.543], [2.694, 2.029, 3.293], [10.396, 9.969, 2.195], [3.188, 10.246, 9.817], [9.622, 4.93, 3.446], [7.368, 1.619, 2.577], [3.128, 3.426, 1.242], [10.122, 1.504, 3.524], [1.907, 7.09, 3.828], [5.157, 3.091, 2.813], [8.434, 4.192, 1.267], [2.17, 3.217, 6.951], [9.468, 7.518, 1.082], [6.954, 10.627, 1.15], [5.846, 1.217, 4.575], [5.504, 10.552, 6.261], [8.223, 2.374, 8.051], [9.827, 11.104, 9.244], [1.674, 8.212, 1.582], [7.352, 0.279, 10.006], [0.83, 1.244, 5.382], [6.318, 5.682, 1.904], [0.501, 3.706, 4.557], [0.761, 10.383, 8.185], [3.125, 10.37, 3.655], [1.751, 5.954, 6.655], [2.541, 8.229, 8.262], [0.832, 4.05, 9.641], [4.358, 10.034, 1.188], [10.386, 7.708, 3.664], [7.65, 3.504, 10.295], [9.652, 4.975, 8.472], [10.533, 5.425, 11.153], [2.624, 1.333, 8.971], [0.644, 6.693, 9.256], [6.321, 8.282, 1.665], [0.712, 0.442, 10.521], [11.019, 3.083, 1.212], [4.042, 8.409, 5.84], [8.408, 9.172, 10.467], [7.223, 3.493, 4.496], [0.058, 1.718, 8.298], [1.846, 5.855, 0.105], [4.041, 7.002, 1.23], [0.478, 5.549, 2.389], [7.845, 9.942, 7.979], [5.086, 7.251, 3.687], [5.734, 5.446, 5.878], [4.671, 6.454, 9.37], [7.575, 6.408, 10.798], [3.454, 3.757, 9.732], [10.436, 6.94, 6.889], [8.533, 5.278, 6.116], [1.221, 8.791, 6.166], [3.248, 5.165, 2.932], [2.219, 0.204, 1.231], [4.145, 1.56, 11.099], [6.843, 8.272, 5.651], [5.554, 8.932, 10.519], [3.602, 1.022, 5.897], [5.782, 1.813, 7.142], [3.541, 3.684, 4.73]], "Si": [[0.673, 5.507, 10.351], [5.409, 6.987, 2.098], [8.356, 10.469, 9.406], [5.22, 0.831, 6.022], [3.538, 3.502, 2.923], [0.039, 0.243, 9.044], [6.389, 2.397, 3.6], [9.166, 6.073, 7.41], [4.036, 3.186, 11.254], [5.827, 9.509, 0.702]], "Te": [[10.612, 2.294, 5.105], [9.127, 7.374, 10.449], [11.182, 5.712, 4.197], [5.392, 9.138, 4.773], [3.723, 0.264, 2.35], [4.282, 4.955, 8.379], [9.159, 8.659, 2.578], [2.373, 9.818, 7.265], [7.272, 1.152, 0.664], [7.198, 5.394, 4.759], [6.536, 2.39, 8.864]], "Ti": [[1.659, 2.756, 8.562], [2.688, 0.406, 10.585], [0.899, 7.192, 7.444], [10.202, 4.566, 1.549], [2.215, 6.493, 1.829], [7.032, 4.823, 0.352], [2.476, 2.298, 5.313]]}}, "run_times": ["melt and quench on the learned potential PET-MAD-S 1.6 (with VASP's single points, to correct its pressure), 6 runs (99 to 104 atoms): 5,463 to 7,927 s each on 4 vCPUs (AMD EPYC, Intel Xeon).", "r²SCAN+rVV10 relaxation in VASP, 6 runs (99 to 104 atoms): 508 to 3,538 s each on 16 vCPUs (AMD EPYC, Intel Xeon).", "r²SCAN response to a field in VASP, 4 runs (99 to 104 atoms): 1,055 to 3,889 s each on 16 vCPUs (AMD EPYC).", "r²SCAN response to a field in VASP (again, by damped steps, as the Born charges had missed their sum rule), 3 runs (99 to 104 atoms): 1,015 to 3,307 s each on 16 vCPUs (AMD EPYC, Intel Xeon).", "r²SCAN+rVV10 force constants in VASP, 4 runs (99 to 104 atoms): 407 to 1,203 s each on 16 vCPUs (AMD EPYC, Intel Xeon).", "r²SCAN+rVV10 elastic constants in VASP, 6 runs (99 to 104 atoms): 642 to 1,941 s each on 16 vCPUs (AMD EPYC, Intel Xeon).", "HSE06 levels in VASP, 4 runs (99 to 104 atoms): 157 to 268 s each on 16 vCPUs (AMD EPYC).", "r²SCAN optical spectrum in VASP, 4 runs (99 to 104 atoms): 810 to 1,302 s each on 16 vCPUs (AMD EPYC, Intel Xeon)."]}